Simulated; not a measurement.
{"formula": "FeC6N2H4Br2", "space_group": "Pmc2_1", "property": "a calculation that gave no result", "of": {"calculation": "magnetocrystalline anisotropy", "settings": {"functional": "r2SCAN", "self-consistent": false}}, "method": {"name": "magnetocrystalline anisotropy, for the crystal as relaxed in r²SCAN+rVV10", "program": "dft"}, "notes": ["The remaining notes are on the crystal's structure and ground state.", "Without a U, the gap in r²SCAN+rVV10 of a compound with moments on an open d shell can be several times too narrow.", "r²SCAN+rVV10 can choose the wrong magnetic order, or give one to a crystal that really has none."], "structure": {"cell": {"a": 3.69, "b": 7.181, "c": 16.145}, "sites": [["Fe", "2a", 0, 0.1024, 0], ["C", "2a", 0, 0.1438, 0.3351], ["C", "2a", 0, 0.1616, 0.1857], ["C", "2a", 0, 0.2525, 0.2621], ["C", "2a", 0, 0.4476, 0.2646], ["C", "2a", 0, 0.4412, 0.1161], ["C", "2a", 0, 0.4592, 0.6898], ["N", "2a", 0, 0.0512, 0.3936], ["N", "2a", 0, 0.2538, 0.1139], ["H", "2a", 0, 0.0113, 0.1821], ["H", "2a", 0, 0.3088, 0.6872], ["H", "2a", 0, 0.488, 0.5569], ["H", "2a", 0, 0.521, 0.3232], ["Br", "2b", 0.5, 0.1222, 0.5585], ["Br", "2b", 0.5, 0.322, 0.9398]], "relaxed_in": "r²SCAN+rVV10", "starting_structure": "a measured one from the Crystallography Open Database"}, "ground_state": {"method": "r²SCAN+rVV10", "program": "dft", "energy_above_hull_meV_per_atom": 243, "magnetic_order": "antiferromagnetic"}, "notes_on_the_results": {"notes": ["The anisotropy is not settled, since the spins' response to spin–orbit coupling comes out unstable. An unstable response may be the method's fault, or the calculated collinear order may be no minimum."]}, "run_times": {"this_calculation": ["r²SCAN single point with force-theorem magnetic anisotropy, stopped by an error, 3 runs (60 atoms, 24 k-points, spin-polarised): 7.9 to 10 min each on 16 vCPUs (AMD EPYC), summing to 27 min."]}}